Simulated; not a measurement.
{"formula": "Ni2Al2Se5", "space_group": "P-3m1", "property": "Bader charges", "method": {"name": "r²SCAN+rVV10, with Bader's analysis of the density", "program": "our DFT code", "known_error": "In our tests on over 100 crystals, our DFT code's and VASP's mean charges of an element differed by 0.01 e in the median, and by about 0.3 e at most, in perchlorates, where our DFT code's match a calculation with all the electrons."}, "notes": ["Sites are numbered by element in the order of the structure's list, and are given only where an element's atoms differ by 0.05 e or more.", "A Bader charge is not an oxidation state: in a salt it's usually smaller, and in an alloy it also counts how the atoms share the space.", "Our own script averages the atoms' charges, and gives any maximum of the density on a bond between two like atoms of a non-metal or metalloid to those atoms.", "The remaining notes are on the crystal's structure and ground state.", "r²SCAN's large moments can open a gap in a chalcogenide or pnictide of Fe, Co or Ni that is really a metal, as FeSe is, though a real gap may also be over twice as wide.", "r²SCAN+rVV10 can choose the wrong magnetic order, or give one to a crystal that really has none."], "values": {"mean_charges_e": {"Ni": 0.7, "Al": 2.2, "Se": -1.16}, "charges_of_unlike_sites_e": {"Se1": -0.69, "Se2": -1.5, "Se3": -1.05}, "mean_basin_volumes_Å3": {"Ni": 11.5, "Al": 6.4, "Se": 30.5}}, "structure": {"cell": {"a": 3.743, "c": 15.539}, "sites": [["Ni", "2d", "1/3", "2/3", 0.0943], ["Al", "2d", "1/3", "2/3", 0.6805], ["Se", "1a", 0, 0, 0], ["Se", "2d", "1/3", "2/3", 0.3914], ["Se", "2d", "1/3", "2/3", 0.8292]], "relaxed_in": "r²SCAN+rVV10", "starting_structure": "a calculated one from the Alexandria database"}, "ground_state": {"method": "r²SCAN+rVV10", "program": "our DFT code", "energy_above_hull_meV_per_atom": 23, "magnetic_order": "antiferromagnetic"}, "run_times": {"this_property": ["Our DFT code, r²SCAN+rVV10 single point with Bader charges (9 atoms, 300 k-points, spin-polarised): 28 s on 16 vCPUs (AMD EPYC)."]}}